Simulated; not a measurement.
{"molecule": "GaCl3(PMe3)", "what": "The cross section and rate for the ionisation of trichloro(trimethylphosphine)gallium by electrons, with its polarisability, in the gas", "formula": "C3H9Cl3GaP", "ligands": {"PMe3": "trimethylphosphine"}, "about": "Each species is calculated as one molecule in vacuum, in its lowest form found. Molecules are chosen to fill series, and some have never been made.", "series": ["The ions of MCl3(PMe3), in the gas", "The ions of Ga(PMe3)X3, in the gas", "The ions of GaCl3L (L neutral), in the gas"], "method": {"structure": "The lowest form found of the neutral, a singlet, from starts that the learned potential OrbMol-v2 proposed. It was relaxed in ωB97X-D3(BJ), in PySCF.", "cross_section": "The binary-encounter-Bethe (BEB) model of Kim and Rudd (Phys. Rev. A 50, 3954), a formula with no fitted constant, on the binding and kinetic energies of Hartree–Fock orbitals from PySCF 2.15.1. Those are in def2-TZVP. The level with the largest share (95%) of the orbital that ωB97X-D3(BJ)'s ion lacks is moved to ωB97M-V's vertical ionisation energy, as is any that lies above that, and the others keep Hartree–Fock's energies, which are often too deep. The rates depend strongly on those levels, so they're rougher than the peak. It's the total over all the ions that a collision gives, but leaves out excitation followed by autoionisation. Orbitals of like energies are listed together. Atoms beyond Ne have that basis uncontracted, and SBKJC core potentials, after Huo and Kim (Chem. Phys. Lett. 319, 576). Ionisation from those cores is left out.", "on_G₀W₀'s_levels": "The same sum, on ωB97X-D3(BJ)'s orbitals in that basis, with their binding energies from PySCF's G₀W₀ (density-fitted, by analytic continuation), and with no level moved. Each estimates a band of the photoelectron spectrum, without spin–orbit coupling, though beyond about 20 eV a real band often breaks up into satellites. Levels that DFT puts deeper than 40 eV only keep DFT's energies, and are marked so. A level's make-up is Löwdin's, in the free atoms' orbitals.", "dipole_and_polarisability": "ωB97M-V without its VV10 term, in PySCF, with all electrons in x2c-TZVPPall and diffuse functions. The polarisability is the electronic part alone, from the dipole in small static fields."}, "checks_against_measurements": ["On 13 measured peak cross sections of main-group molecules (etchants, CO2 and halides of Si, Ga, Ge and Sn), BEB on Hartree–Fock's levels is off by a mean of 1.54 Å² (20.6%), and it misses the limits that were set beforehand (20% in values, 50% in their differences, and 85% of those with the right sign). Its mean signed error is -9.8%, and its largest is 3.71 Å². Its differences between related molecules are 38% off, and 10 of the 11 that are clearly not zero have the right sign. On those 13, BEB on G₀W₀'s levels is off by 22.7%, and misses the limits too. On 7 more (alcohols, oxides of nitrogen and C2H2), which are too few to judge, the two are off by 12.5% and 20.6%, or 16.1% and 19.5% with a rough value for SiMe4.", "The rates, and the cross sections away from the peak, aren't checked.", "On 240 measured photoelectron bands up to 20 eV, of 50 small closed-shell molecules with no metal (matched in order), G₀W₀ is off by a mean of 0.24 eV (1.6%) and at most 1.0 eV, which passes the limit of 3% that was set beforehand. On 58 measured first bands of closed shells, many with heavy atoms, G₀W₀ is off by a mean of 0.15 eV (1.3%) and at most 0.5 eV, which passes the limit of 3% that was set beforehand. Radicals' aren't checked.", "On 16 measured polarisabilities (of hydrides, halides, three metallocenes and OsO4), ωB97M-V is off by a mean of 0.31 Å³ (3.6%), which passes the limit of 6% that was set beforehand, as do its trends. It had no case like this one, so this counts as unchecked."], "vertical_ionisation_energy_eV": {"ωB97M-V": 9.93, "PBE0-D3(BJ)": 9.57, "r²SCAN-D4": 9.32, "B2GP-PLYP-D3(BJ)": 9.86}, "Hartree–Fock_orbitals_[binding_eV,kinetic_eV,electrons]": [[10.9, 28.8, 2, "moved to the ionisation energy"], [11.7, 25.4, 6], [12.0, 24.9, 4], [13.1, 21.8, 2], [13.3, 24.4, 4], [14.3, 28.9, 4], [15.9, 27.7, 2], [16.1, 22.7, 2], [16.5, 26.3, 4], [17.3, 24.2, 4], [17.9, 21.9, 2], [21.3, 23.4, 2], [27.0, 33.7, 4], [28.2, 29.4, 4], [28.8, 23.4, 2], [29.7, 23.1, 2], [33.0, 343.6, 10], [124.1, 166.7, 6], [180.0, 88.5, 2], [306.7, 435.9, 6]], "BEB_cross_section_Å²": {"10 eV": 0.00927, "12 eV": 0.396, "15 eV": 2.81, "20 eV": 8.03, "30 eV": 15.6, "50 eV": 21.8, "70 eV": 23.1, "100 eV": 22.4, "200 eV": 17.6, "500 eV": 10.4, "1000 eV": 6.33}, "its_peak": {"eV": 72, "Å²": 23.1}, "BEB_rate_coefficient_for_Maxwellian_electrons_m³_per_s": {"kT = 2 eV": {"value": 4e-16, "with_the_methods'_highest_and_lowest_ionisation_energies": [4e-16, 4.7e-16]}, "kT = 3 eV": {"value": 3.8e-15, "with_the_methods'_highest_and_lowest_ionisation_energies": [3.8e-15, 4.1e-15]}, "kT = 5 eV": {"value": 2.8e-14, "with_the_methods'_highest_and_lowest_ionisation_energies": [2.8e-14, 2.9e-14]}, "kT = 10 eV": {"value": 1.5e-13, "with_the_methods'_highest_and_lowest_ionisation_energies": [1.5e-13, 1.6e-13]}}, "on_G₀W₀'s_levels": {"G₀W₀_levels_[binding_eV,kinetic_eV,electrons,make-up]": [[10.2, 30.6, 2, "55% Cl 3p, 27% P 3p"], [10.8, 24.1, 2, "100% Cl 3p"], [11.0, 27.4, 4, "98% Cl 3p"], [11.2, 26.3, 4, "99% Cl 3p"], [12.2, 22.5, 2, "56% Cl 3p"], [12.4, 25.3, 4, "83% Cl 3p"], [13.4, 29.6, 4, "60% C 2p"], [15.0, 23.7, 2, "44% Cl 3p, 21% Ga 4s"], [15.0, 28.4, 2, "60% C 2p, 38% H 1s"], [15.5, 26.8, 4, "60% C 2p, 35% H 1s"], [16.2, 24.5, 4, "58% C 2p, 28% H 1s"], [16.7, 21.9, 2, "46% C 2p, 21% H 1s"], [19.3, 25.5, 2, "33% C 2p, 24% P 3s"], [23.7, 84.5, 4, "69% Cl 3s"], [23.8, 35.6, 4, "51% C 2s, 34% H 1s"], [24.3, 86.3, 2, "62% Cl 3s"], [25.8, 83.2, 2, "25% C 2s"], [26.5, 217.7, 2, "61% Ga 3d"], [26.5, 352.9, 4, "100% Ga 3d"], [26.7, 280.8, 4, "81% Ga 3d"], [106.0, 165.6, 6, "100% Ga 3p", "DFT's"], [156.8, 87.9, 2, "99% Ga 3s", "DFT's"], [280.7, 435.5, 6, "99% C 1s", "DFT's"]], "BEB_cross_section_Å²": {"12 eV": 0.804, "15 eV": 3.88, "20 eV": 9.95, "30 eV": 18.2, "50 eV": 24.6, "70 eV": 25.6, "100 eV": 24.7, "200 eV": 19.4, "500 eV": 11.4, "1000 eV": 6.98}, "its_peak": {"eV": 70, "Å²": 25.6}, "BEB_rate_coefficient_for_Maxwellian_electrons_m³_per_s": {"kT = 2 eV": 5.7e-16, "kT = 3 eV": 5.1e-15, "kT = 5 eV": 3.5e-14, "kT = 10 eV": 1.8e-13}, "agreement": "Its first level, at 10.21 eV, is 3% above ωB97M-V's vertical ionisation energy. Its peak is 11% above that on Hartree–Fock's levels, and its rate at kT = 3 eV is 33% above theirs."}, "in_ωB97M-V": {"dipole_moment_D": 8.21, "mean_polarisability_Å³": 19.8}, "atoms_in_ωB97X-D3(BJ)_Å": "Ga 0.000 0.000 0.000; Cl 1.434 0.699 -1.468; Cl -1.709 -1.060 -0.811; Cl -0.449 1.404 1.589; C 0.185 -2.474 2.409; P 1.186 -1.704 1.120; C 1.697 -3.012 -0.014; C 2.679 -1.067 1.910; H 0.741 -3.270 2.927; H -0.119 -1.701 3.129; H -0.722 -2.892 1.948; H 0.801 -3.435 -0.491; H 2.330 -2.571 -0.798; H 2.250 -3.805 0.510; H 3.320 -0.614 1.140; H 2.392 -0.284 2.626; H 3.229 -1.865 2.431", "run_times": ["ωB97X-D3(BJ) relaxations of a neutral species, with its vibrations, and its single points in four functionals and with spin–orbit coupling, and its ions at that structure, its Hartree–Fock orbitals and its dipole in small fields, in PySCF (17 atoms): 1,022 s on 8 vCPUs (AMD EPYC).", "ωB97X-D3(BJ) single points of a neutral and its cation, with the neutral's Hartree–Fock orbitals and G0W0 levels, in PySCF (17 atoms): 375 s on 8 vCPUs (AMD EPYC)."]}